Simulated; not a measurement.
{"formula": "BaSi2O5", "space_group": "C2/c", "property": "point defect", "of": {"defect": "C on O's site", "site": ["O", "8f", 0.2369, 0.4354, 0.7806]}, "method": {"name": "HSE06 supercell at one k-point, with the atoms held where r²SCAN left them after a search in PBEsol, and corrected for its size", "program": "VASP 6.6.1, with our DFT code for the band gap and the permittivities, and pydefect 0.10.1 for the correction", "known_error": "Only two deep acceptors' levels were checked, which were 0.06 and 0.13 eV deeper than measured."}, "notes": ["Each charge's spin was chosen at a k-point that splits degenerate levels, and in PBEsol unless another came close there, so a higher one may be the true one. Only the nearest neighbours are listed, so longer bonds may be left out.", "The remaining notes are on the crystal's structure and ground state.", "The gap in r²SCAN is typically 20 to 30% too narrow, by our tests."], "caution": "Some of these results are doubtful; see the notes after them.", "values": {"host_band_gap_eV": 6.57, "stable_charges": [2, 1, 0, -1, -2], "transition_levels": [{"charges": "+2/+1", "above_valence_band_eV": 1.54, "below_conduction_band_eV": 5.03}, {"charges": "+1/0", "above_valence_band_eV": 3.55, "below_conduction_band_eV": 3.02}, {"charges": "0/-1", "above_valence_band_eV": 3.68, "below_conduction_band_eV": 2.9}, {"charges": "-1/-2", "above_valence_band_eV": 5.07, "below_conduction_band_eV": 1.51}]}, "structure": {"cell": {"a": 23.231, "b": 4.657, "c": 13.655, "beta": 97.53}, "sites": [["Ba", "4a", 0, 0, 0], ["Ba", "8f", 0.1638, 0.4523, 0.4362], ["Si", "8f", 0.0664, 0.1069, 0.7711], ["Si", "8f", 0.1022, 0.4116, 0.1504], ["Si", "8f", 0.237, 0.3758, 0.1795], ["O", "4e", 0, 0.77, 0.25], ["O", "8f", 0.0705, 0.4665, 0.5498], ["O", "8f", 0.0693, 0.1217, 0.1807], ["O", "8f", 0.0864, 0.0064, 0.3789], ["O", "8f", 0.1077, 0.3792, 0.7476], ["O", "8f", 0.1687, 0.322, 0.1355], ["O", "8f", 0.2297, 0.0072, 0.9061], ["O", "8f", 0.2369, 0.4354, 0.7806]], "relaxed_in": "r²SCAN", "starting_structure": "a measured one from the Crystallography Open Database"}, "ground_state": {"method": "r²SCAN", "program": "our DFT code", "energy_above_hull_meV_per_atom": 0, "magnetic_order": "none"}, "notes_on_the_results": {"notes": ["Charges from +2 to −2 were calculated, in a supercell of 96 atoms whose images lie 9.3 Å apart. There, at one mean-value k-point, away from Γ, VASP relaxed 20 defect structures with PBEsol, and then, with r²SCAN, the best at each charge that the defect held. A relaxation stops, often at its first step in the second functional, once it is predicted to gain under 4 meV more in the first or 8 meV in the second, and that gain is counted. One that runs out of steps may have up to 50 meV left. The size correction (after Kumagai and Oba) uses a static permittivity of 6.7 to 9.2 by axis. Of three sites it is on the one that is lowest at a charge of −2, by 0.12 and 1.39 eV in PBEsol. Its other charges were started only there, and on another site its levels may differ. Of the eight sites that O has, only three were calculated.", "VASP then ran HSE06 on five of the defect's structures and on the perfect cell, with the atoms held. Those are the states that were stable in r²SCAN or might become so, and the hybrid hasn't tested any other charge. The valence-band top is the perfect cell's highest level, moved by r²SCAN's step from its k-point to the true top, and the gap of 6.6 eV is HSE06's by our DFT code.", "As the Fermi level rises through the gap, the defect's charge goes from +2 to +1, then 0, then −1, then −2. (+2/+1) lies 1.54 eV above the valence-band top and 5.03 eV below the conduction-band bottom. (+1/0) lies 3.55 eV above the valence-band top and 3.02 eV below the conduction-band bottom. (0/−1) lies 3.68 eV above the valence-band top and 2.90 eV below the conduction-band bottom. (−1/−2) lies 5.07 eV above the valence-band top and 1.51 eV below the conduction-band bottom.", "Counting from the valence-band top, the study from r²SCAN's energies, in the same gap, has (+2/+1) at 1.51 eV; (+1/0) at 3.27 eV; (0/−1) at 3.73 eV; (−1/−2) at 5.13 eV.", "At a charge of −2, it has 3 Si at 1.76 to 2.05 Å, where O had 2 Si at 1.64 Å, and lies 0.7 Å off the site. At a charge of −1, with one unpaired electron and 79% of the atoms' spin on one C, it has 2 Si at 1.76 Å, where O had 2 Si at 1.64 Å. At a charge of 0, with two unpaired electrons and 78% of the atoms' spin on one C, it has 2 Si at 1.80 Å, where O had 2 Si at 1.64 Å. At a charge of +1, with one unpaired electron and 71% of the atoms' spin on one C, it has 1 O at 1.44 Å, where O had 2 Si at 1.64 Å (of which 2 Si are now 1.86 to 1.88 Å away), and lies 0.4 Å off the site, and one O atom has moved 1.4 Å towards the defect's site. At a charge of +2, it has 1 O at 1.31 Å, where O had 2 Si at 1.64 Å (of which 2 Si are now 1.92 to 1.95 Å away), and lies 0.5 Å off the site, and one O atom has moved 1.5 Å towards the defect's site.", "The charge 0 is stable by only 0.07 eV, which is within this method's error, so it may not be stable at all. HSE06 often makes so wide a gap too narrow, by a few tenths of an eV or, in the widest, by over 2 eV, so levels may lie further from one edge or both than is given, and one just inside the true gap may be missed.", "Another form of this crystal is 5 meV per atom lower, so this one may be unstable to a distortion that this supercell can't hold."]}, "run_times": {"this_property": ["Our DFT code, r²SCAN single point (48 atoms, 15 k-points): 13 s on 16 vCPUs (AMD EPYC).", "Our DFT code, HSE06 single point (48 atoms, 10 k-points): 2.6 min on 32 vCPUs (AMD EPYC).", "Our DFT code, r²SCAN single point with band energies (48 atoms, 48 k-points, bands at 4 k-points): 21 s on 16 vCPUs (AMD EPYC).", "Our DFT code, r²SCAN DFPT Γ-point phonons, permittivity and Born charges with their ground state (48 atoms, 15 k-points, further k-points of its own for the field's response): 2.3 min on 16 vCPUs (AMD EPYC).", "pydefect, finite-size charge corrections, 23 runs: 2 to 4 s each on 4 vCPUs, summing to 62 s.", "Its runs, timed or not, include those on the perfect crystal, and the semilocal search for the defect's structures."]}}